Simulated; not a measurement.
{"formula": "Ti2CuGa", "space_group": "P4/mmm", "property": "magnetic moments under pressure", "method": {"name": "r²SCAN, from cells of slightly less and more volume with the shape and atoms relaxed, at 0 K", "program": "dft", "known_error": "In our tests of r²SCAN on three strongly magnetic metals, the net moment's fall with pressure was within 12% of the measured one in two of them, but three times too small in YFe₂, and in 29 crystals whose d ln m/d ln V was 1 or more, another meta-GGA found no magnetic order in half, and typically differed by a factor of two in the rest."}, "notes": ["The remaining notes are on the crystal's structure and ground state.", "r²SCAN can give a metal moments that are too large, or that the real one lacks, and can choose the wrong order."], "caution": "The crystal's structure or ground state is in some doubt; see the notes after the results.", "values": {"log_moment_slope_with_log_volume": 0.59, "hydrostatic_bulk_modulus_GPa": 129}, "structure": {"cell": {"a": 3.942, "c": 3.844}, "sites": [["Ti", "2e", 0, 0.5, 0.5], ["Cu", "1a", 0, 0, 0], ["Ga", "1c", 0.5, 0.5, 0]], "relaxed_in": "r²SCAN", "starting_structure": "a calculated one from the Alexandria database"}, "ground_state": {"method": "r²SCAN", "program": "dft", "energy_above_hull_meV_per_atom": 28, "magnetic_order": "ferromagnetic", "kind_of_order_is_decided_in_this_method": false}, "notes_on_the_results": {"notes": ["With 2% less and more volume (steps of 0.02 in ln V), and the shape and atoms relaxed, in the same magnetic order, the pressure changes by +2.69 and −2.47 GPa, which is a bulk modulus of 129 GPa. Each 1% of volume changes a by 0.37% and c by 0.26%.", "The integral of the spin density's size, which is 0.47 μB per atom, changes by −1.15% when squeezed and by +1.19% when stretched, so d ln m/d ln V is 0.59. The net moment changes by −0.016 and +0.017 μB per formula unit.", "The remaining notes are on the crystal's structure and ground state.", "The magnetic order is undecided, since the lowest states are too close to rank with confidence."]}, "run_times": {"this_property": ["r²SCAN relaxation in a fixed cell, 5 runs (4 atoms, 3,528 k-points, spin-polarised, 1 step): 11 to 15 s each on 16 vCPUs (AMD EPYC), summing to 62 s."]}}